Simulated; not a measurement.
{"formula": "LaGa(PO4)2", "space_group": "P-3", "property": "band gap", "method": {"name": "HSE06, without phonons or spin–orbit coupling, but for the values that name the coupling", "program": "dft"}, "values": {"band_gap_eV": 7.27, "gap_type": "indirect", "valence_top_at": "A", "conduction_bottom_at": "Γ", "least_direct_gap_eV": 7.39, "least_direct_gap_at": "A", "band_gap_with_spin_orbit_eV": 7.2}, "structure": {"cell": {"a": 4.87, "c": 6.907}, "sites": [["La", "1a", 0, 0, 0], ["Ga", "1b", 0, 0, 0.5], ["P", "2d", "1/3", "2/3", 0.255], ["O", "2d", "1/3", "2/3", 0.0326], ["O", "6g", 0.0729, 0.3366, 0.3197]], "relaxed_in": "r²SCAN", "starting_structure": "a calculated one from the Alexandria database"}, "ground_state": {"method": "r²SCAN", "program": "dft", "energy_above_hull_meV_per_atom": 40, "band_gap_eV": 4.91, "magnetic_order": "none"}, "notes_on_the_results": {"notes": ["The gap with spin–orbit coupling is HSE06's, less the 0.07 eV that the coupling takes from the gap in r²SCAN on this structure."], "on_the_method": {"known_error": "In our tests on 19 crystals other than halides to which it gave over 6 eV, HSE06 missed the measured gap, mostly an edge of absorption, by 0.65 eV on average, and was usually too narrow."}}, "run_times": {"this_property": ["HSE06 single point with band energies (12 atoms, 36 k-points, bands at 4 k-points): 12 s on 16 vCPUs (AMD EPYC).", "r²SCAN+SOC single point with band energies (12 atoms, 81 k-points, with a search for the band edges over many further k-points): 9 s on 16 vCPUs (AMD EPYC).", "Together these used 5.6 vCPU-minutes.", "Of these, the runs added for a study of the band edges with spin–orbit coupling (methods run: r²SCAN+SOC) used 2.4 vCPU-minutes.", "A calculation may also rest on runs that weren't added for it."]}}